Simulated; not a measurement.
{"material": "amorphous SiO₂/largely crystalline HfO₂ with an oxide layer of 75% Nb and 25% Ca", "family": "dipole layers between amorphous silica and largely crystalline hafnia", "design": {"dopant": "Ca", "codopant": "Nb", "share": 75}, "added_cations_1e14_per_cm2": {"Ca": 1.81, "Nb": 5.44}, "method": "Learned potentials made this structure. NEP89 quenched the two films, and PET-MAD relaxed them, and then, with every mass set to 25 u, melted the middle of the stack at 5000 K, held it at 3200 K for 4.5 ps, cooled it to 1400 K in 9 ps and then to 100 K, and relaxed it. r²SCAN at 500 eV (PAW, Γ point, dipole correction) then relaxed it for up to 12 steps, towards 0.12 eV/Å. Atoms tagged 0 stayed where the potentials put them, and those tagged 2 moved as one body. The undoped stacks' and crystalline oxides' values were calculated beforehand in the DFT code, with the same PAW files. A threshold shift is the vacuum step of a blank, which is the same stack with a layer of HfO₂, less this stack's.", "check_against_measurements": "This method missed its check: for six elements, differences between mean shifts were 0.32 V off, where 0.25 was allowed and predicting no change gives 0.44. That supports a large change's direction, and not its size. The other quantities are unchecked. No measured shift was compared for Ca. No measured shift was compared for Nb.", "limits": "There is no silicon channel, gate metal or fixed charge, and the layer was put at the interface by hand. The potentials have no explicit long-range electrostatics. PET-MAD's energies favour large dipoles more than r²SCAN's do, so it probably exaggerates differences between layers. The slab's free faces can set its gap. The melt's height is fixed by an assumed volume for each oxide, which the added thickness mostly repeats.", "note": "This is one small glass. Its step scatters from glass to glass by 0.6 to 1.2 V, depending on the layer, so only the mean of many is a prediction. A state's shares are as the DFT code divides it among the atoms, and another division would give other shares.", "zero_of_the_shifts": "The blank only adds HfO₂ to HfO₂, which should shift nothing, yet its vacuum step lies 0.26 ± 0.05 V from that of the stack with no layer, for an unknown cause. So the zero of these shifts is unsure by about that much, and those from the blank were mostly more negative than the measured ones.", "threshold_shift_of_all_cells_V": {"mean": -0.289, "standard_error": 0.073, "cells": 126, "mean_from_the_stack_with_no_layer": -0.029}, "r2SCAN": {"vacuum_step_hafnia_less_silica_eV": -2.799, "slab_gap_eV": 2.752, "highest_filled_state_shares": {"O": 0.95, "Si": 0.03, "Hf": 0.0, "Nb": 0.02, "Ca": 0.0}, "lowest_empty_state_shares": {"O": 0.32, "Si": 0.0, "Hf": 0.13, "Nb": 0.55, "Ca": 0.0}, "threshold_shift_V": 1.191, "largest_force_left_eV_per_angstrom": 0.085, "dopants": {"Ca": {"effective_coordination_number": 5.55, "oxygen_bond_angstrom": 2.41, "share_of_its_oxygens_on_Si": 0.64, "share_of_its_oxygens_on_Hf": 0.18}, "Nb": {"effective_coordination_number": 4.74, "oxygen_bond_angstrom": 1.924, "share_of_its_oxygens_on_Si": 0.46, "share_of_its_oxygens_on_Hf": 0.36}}, "Si_O_Si_bridges": 40, "oxygens_on_one_Si": 16, "O_O_bonds": 0}, "structure_from_the_learned_potentials": {"cell_angstrom": [10.5, 10.5, 29.0], "elements": "O O O Si O Si O Si O O O Si Si O Si O Si O O Si O O O Si Si O O O Si Si O Si O Si O Si O Si O Si O O Si O Si O O O O Si O O O O O O O O O O Si O Si O Si O O O O O Si O Hf Hf O Hf O O O O O O Hf O Hf Hf O Hf O Hf O O O O O Hf Hf Hf O O Hf O Hf O O O O Hf Hf O O O Hf O O O Hf O O Hf O O O Hf O O O O O O Hf O Hf O O O Hf O O Hf O O Hf O O O Nb O O Nb O Ca Nb Nb O O Nb O O O O O O O O Ca O O Nb", "tags": "1110100110100011111010010000001110010101011001001011010100111100100011102221121221221211112211121112121211212121221211222122212121112122121212211111111111111111111111111", "positions_angstrom": [[2.332, 5.727, 9.602], [7.083, 10.306, 10.613], [6.017, 3.852, 11.435], [3.048, 6.274, 8.277], [5.817, 5.892, 9.757], [3.704, 4.766, 5.811], [3.866, 1.414, 7.322], [6.116, 2.518, 12.344], [6.935, 8.22, 9.325], [5.513, 8.206, 5.197], [9.114, 7.163, 13.542], [8.765, 9.824, 6.129], [5.03, 0.634, 8.139], [2.208, 0.648, 5.373], [1.946, 9.112, 11.505], [6.036, 9.928, 13.034], [5.726, 7.248, 8.844], [8.649, 8.335, 11.289], [8.522, 1.641, 9.621], [8.962, 6.721, 6.321], [3.693, 5.379, 11.689], [8.94, 5.704, 7.6], [10.147, 10.12, 5.285], [3.811, 6.995, 12.008], [7.987, 1.631, 8.116], [7.657, 6.452, 5.35], [0.04, 3.918, 8.758], [5.44, 9.821, 7.247], [5.764, 9.775, 5.64], [8.961, 4.293, 8.397], [3.148, 10.06, 12.021], [5.709, 1.716, 15.346], [0.691, 1.305, 9.084], [3.611, 1.467, 5.721], [2.461, 5.691, 5.208], [8.136, 5.856, 13.36], [8.666, 0.412, 7.319], [8.896, 1.594, 11.169], [1.766, 6.825, 7.455], [0.489, 10.176, 8.896], [6.324, 6.992, 7.394], [8.045, 4.486, 9.742], [2.321, 4.856, 10.942], [6.371, 1.542, 8.189], [6.106, 6.777, 5.789], [4.913, 7.999, 11.369], [8.414, 3.063, 7.467], [5.112, 5.533, 5.385], [1.394, 9.491, 10.047], [1.471, 6.856, 5.846], [4.604, 0.118, 9.581], [9.464, 9.594, 9.255], [4.819, 0.511, 5.045], [1.128, 5.037, 12.061], [8.879, 8.308, 6.726], [7.398, 5.951, 11.92], [3.632, 4.993, 7.432], [3.628, 3.132, 5.399], [2.386, 7.571, 11.5], [10.181, 2.624, 11.143], [8.053, 9.155, 10.021], [5.994, 5.746, 18.383], [1.202, 9.896, 5.791], [1.726, 8.403, 5.312], [6.84, 5.048, 10.695], [1.096, 9.805, 7.396], [4.09, 7.516, 8.475], [7.354, 10.024, 5.313], [7.708, 2.122, 12.155], [2.072, 3.309, 10.407], [0.631, 2.775, 9.807], [10.402, 6.494, 5.579], [4.269, 9.476, 23.521], [9.526, 9.471, 23.533], [5.415, 0.723, 23.955], [2.786, 9.446, 19.78], [3.349, 5.704, 18.824], [0.489, 2.471, 22.137], [9.708, 2.267, 19.065], [5.741, 5.975, 22.136], [5.412, 4.226, 23.95], [10.311, 5.4, 15.278], [4.265, 5.972, 23.521], [8.271, 2.471, 21.95], [4.7, 4.036, 17.846], [1.606, 0.723, 22.419], [7.744, 4.362, 20.156], [10.317, 6.573, 16.821], [9.963, 6.647, 19.194], [6.029, 9.61, 19.449], [0.492, 9.472, 22.138], [8.267, 5.974, 21.95], [0.952, 5.234, 17.712], [1.342, 4.093, 20.314], [4.893, 4.281, 20.462], [1.601, 7.722, 22.415], [8.072, 6.171, 19.374], [4.618, 2.278, 20.224], [6.824, 7.599, 20.181], [2.975, 0.728, 23.894], [1.195, 2.318, 19.218], [0.168, 7.717, 23.948], [4.814, 6.228, 20.031], [5.411, 7.723, 23.952], [10.054, 8.766, 16.832], [6.83, 0.823, 20.375], [8.23, 0.723, 23.912], [3.908, 9.573, 16.321], [4.266, 2.472, 23.523], [3.312, 2.82, 18.798], [3.014, 5.969, 21.932], [4.356, 0.291, 20.03], [1.603, 4.221, 22.416], [3.02, 9.484, 21.933], [4.594, 5.31, 16.211], [5.746, 9.476, 22.142], [7.932, 2.446, 19.767], [3.815, 7.074, 13.644], [2.972, 4.224, 23.889], [9.523, 2.468, 23.533], [0.486, 5.97, 22.133], [1.38, 1.403, 17.481], [8.226, 7.723, 23.906], [6.857, 4.223, 22.432], [0.168, 4.22, 23.951], [6.08, 2.72, 18.824], [3.019, 2.47, 21.932], [1.637, 0.683, 20.249], [2.972, 7.725, 23.884], [9.703, 0.736, 16.242], [6.396, 6.58, 16.275], [5.188, 9.948, 17.701], [9.521, 5.969, 23.532], [7.762, 9.905, 18.275], [8.225, 4.222, 23.906], [8.275, 9.48, 21.951], [1.392, 5.888, 19.491], [0.173, 0.72, 23.953], [1.754, 7.777, 20.284], [6.861, 0.724, 22.436], [2.361, 9.449, 17.772], [5.746, 2.473, 22.142], [6.856, 7.724, 22.433], [2.301, 4.828, 14.537], [7.064, 5.852, 14.594], [9.425, 0.336, 12.028], [3.193, 6.284, 15.242], [0.804, 9.125, 12.7], [8.245, 6.246, 17.307], [9.443, 8.952, 12.872], [4.496, 0.634, 15.109], [8.892, 1.617, 14.171], [0.448, 4.412, 13.754], [8.176, 9.9, 16.471], [4.636, 7.782, 16.032], [7.224, 8.389, 16.037], [5.263, 10.009, 11.468], [6.093, 2.592, 14.0], [1.801, 7.196, 16.007], [4.905, 1.539, 11.964], [0.604, 2.618, 13.987], [5.154, 2.776, 16.413], [7.091, 0.94, 15.798], [9.029, 4.475, 13.316], [4.424, 8.24, 19.748], [2.873, 1.189, 13.48], [8.822, 9.802, 14.387], [2.014, 10.207, 15.247], [0.829, 10.328, 16.636]]}, "structure_after_r2SCAN": {"cell_angstrom": [10.5, 10.5, 29.0], "elements": "O O O Si O Si O Si O O O Si Si O Si O Si O O Si O O O Si Si O O O Si Si O Si O Si O Si O Si O Si O O Si O Si O O O O Si O O O O O O O O O O Si O Si O Si O O O O O Si O Hf Hf O Hf O O O O O O Hf O Hf Hf O Hf O Hf O O O O O Hf Hf Hf O O Hf O Hf O O O O Hf Hf O O O Hf O O O Hf O O Hf O O O Hf O O O O O O Hf O Hf O O O Hf O O Hf O O Hf O O O Nb O O Nb O Ca Nb Nb O O Nb O O O O O O O O Ca O O Nb", "tags": "1110100110100011111010010000001110010101011001001011010100111100100011102221121221221211112211121112121211212121221211222122212121112122121212211111111111111111111111111", "positions_angstrom": [[2.312, 5.787, 9.609], [7.176, 10.322, 10.666], [6.102, 3.895, 11.359], [3.048, 6.274, 8.277], [5.963, 5.992, 9.801], [3.704, 4.766, 5.811], [3.866, 1.414, 7.322], [6.288, 2.634, 12.329], [7.007, 8.31, 9.25], [5.513, 8.206, 5.197], [9.357, 7.238, 13.5], [8.765, 9.824, 6.129], [5.03, 0.634, 8.139], [2.208, 0.648, 5.373], [2.09, 9.188, 11.492], [5.965, 9.777, 13.087], [5.759, 7.319, 8.849], [8.728, 8.354, 11.283], [8.553, 1.67, 9.604], [8.962, 6.721, 6.321], [3.811, 5.43, 11.608], [8.94, 5.704, 7.6], [10.147, 10.12, 5.285], [3.989, 7.048, 11.897], [7.987, 1.631, 8.116], [7.657, 6.452, 5.35], [0.04, 3.918, 8.758], [5.44, 9.821, 7.247], [5.764, 9.775, 5.64], [8.961, 4.293, 8.397], [3.267, 10.161, 12.011], [6.135, 2.11, 15.338], [0.758, 1.333, 9.106], [3.611, 1.467, 5.721], [2.461, 5.691, 5.208], [8.401, 5.903, 13.405], [8.666, 0.412, 7.319], [8.979, 1.625, 11.123], [1.766, 6.825, 7.455], [0.559, 10.202, 8.902], [6.324, 6.992, 7.394], [8.132, 4.498, 9.774], [2.399, 4.914, 10.929], [6.371, 1.542, 8.189], [6.106, 6.777, 5.789], [5.019, 8.049, 11.14], [8.414, 3.063, 7.467], [5.112, 5.533, 5.385], [1.494, 9.521, 10.041], [1.471, 6.856, 5.846], [4.63, 0.152, 9.6], [9.537, 9.633, 9.258], [4.819, 0.511, 5.045], [1.274, 5.173, 12.09], [8.879, 8.308, 6.726], [7.596, 5.882, 11.998], [3.632, 4.993, 7.432], [3.628, 3.132, 5.399], [2.531, 7.645, 11.551], [10.245, 2.669, 11.144], [8.135, 9.174, 10.012], [6.548, 6.223, 18.338], [1.202, 9.896, 5.791], [1.726, 8.403, 5.312], [6.962, 5.108, 10.711], [1.096, 9.805, 7.396], [4.09, 7.516, 8.475], [7.354, 10.024, 5.313], [7.855, 2.179, 12.166], [2.121, 3.366, 10.422], [0.686, 2.816, 9.798], [10.402, 6.494, 5.579], [5.014, 9.997, 23.469], [10.27, 9.992, 23.481], [6.16, 1.244, 23.903], [3.482, 9.946, 19.686], [3.94, 6.231, 18.826], [1.234, 2.992, 22.085], [10.359, 2.877, 19.037], [6.486, 6.496, 22.084], [6.156, 4.747, 23.898], [10.707, 5.702, 15.346], [5.01, 6.494, 23.468], [9.016, 2.992, 21.898], [5.276, 4.489, 17.828], [2.351, 1.244, 22.367], [8.319, 4.878, 20.166], [10.854, 6.995, 16.773], [10.557, 7.13, 19.11], [6.681, 10.088, 19.438], [1.237, 9.994, 22.086], [9.012, 6.496, 21.898], [1.595, 5.736, 17.668], [2.019, 4.607, 20.268], [5.47, 4.769, 20.443], [2.346, 8.243, 22.363], [8.668, 6.666, 19.294], [5.282, 2.769, 20.202], [7.532, 8.136, 20.124], [3.72, 1.249, 23.842], [1.855, 2.811, 19.154], [0.913, 8.238, 23.896], [5.404, 6.708, 20.022], [6.156, 8.244, 23.9], [10.514, 9.195, 16.786], [7.548, 1.316, 20.329], [8.974, 1.244, 23.86], [4.381, 9.919, 16.291], [5.011, 2.994, 23.471], [3.931, 3.266, 18.769], [3.759, 6.491, 21.88], [5.046, 0.798, 20.022], [2.348, 4.742, 22.364], [3.765, 10.005, 21.881], [4.992, 5.702, 16.228], [6.491, 9.997, 22.09], [8.58, 2.969, 19.722], [4.247, 7.165, 13.51], [3.717, 4.745, 23.837], [10.268, 2.99, 23.481], [1.231, 6.491, 22.081], [1.879, 1.81, 17.448], [8.971, 8.245, 23.854], [7.602, 4.745, 22.38], [0.913, 4.741, 23.899], [6.721, 3.231, 18.813], [3.764, 2.992, 21.88], [2.332, 1.196, 20.2], [3.717, 8.246, 23.832], [10.203, 1.118, 16.072], [6.825, 6.98, 16.265], [5.599, 10.229, 17.76], [10.266, 6.49, 23.48], [8.276, 10.412, 18.173], [8.97, 4.743, 23.854], [9.02, 10.002, 21.898], [1.993, 6.403, 19.451], [0.918, 1.241, 23.901], [2.42, 8.3, 20.243], [7.606, 1.245, 22.384], [2.846, 9.836, 17.743], [6.49, 2.994, 22.09], [7.601, 8.245, 22.381], [2.656, 5.143, 14.548], [7.389, 6.031, 14.678], [9.547, 0.356, 11.92], [3.606, 6.598, 15.174], [0.941, 9.197, 12.676], [8.778, 6.703, 17.264], [9.595, 9.036, 12.818], [4.912, 1.039, 15.196], [9.367, 1.925, 14.012], [0.801, 4.652, 13.856], [8.657, 10.284, 16.35], [5.057, 8.135, 15.892], [7.611, 8.794, 16.072], [5.378, 10.037, 11.455], [6.264, 2.946, 13.937], [2.219, 7.623, 15.825], [5.128, 1.573, 12.031], [1.056, 2.866, 14.023], [5.746, 3.191, 16.447], [7.558, 1.338, 15.656], [9.328, 4.541, 13.507], [5.085, 8.712, 19.849], [3.255, 1.404, 13.416], [9.14, 10.015, 14.342], [2.474, 10.558, 15.207], [1.301, 10.742, 16.588]]}, "run_times": ["melt and quench of 2 cells with the learned potential PET-MAD, 64 runs (169 atoms): 3,051 to 6,367 s each on 4 vCPUs (AMD EPYC).", "r²SCAN relaxation, 128 runs (169 atoms): 98 to 828 s each on 16 vCPUs (AMD EPYC, Intel Xeon).", "HSE06 single point, 3 runs (169 atoms): 492 to 898 s each on 16 vCPUs (AMD EPYC, Intel Xeon)."]}